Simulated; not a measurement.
{"formula": "MnFeSe4", "space_group": "P2/m", "property": "band gap", "method": {"name": "HSE06, without phonons or spin–orbit coupling", "program": "dft", "known_error": "In our tests HSE06 left no gap in two magnets that are measured to have one of about 1 eV or more."}, "notes": ["The calculation keeps the crystal's symmetry, so it could miss a gap that needs orbitals or charges to order, or atoms to pair.", "The remaining notes are on the crystal's structure and ground state.", "Without a U, r²SCAN+rVV10 can turn an insulating sulfide or selenide with moments into a metal, as r²SCAN did GaV₄S₈ in our tests, though most such metals had no gap in HSE06 either.", "r²SCAN+rVV10 can give a metal moments that are too large, or that the real one lacks, and can choose the wrong order."], "caution": "The crystal's structure or ground state is in some doubt; see the notes after the results.", "values": {"band_gap_eV": 0.0}, "structure": {"cell": {"a": 6.082, "b": 3.557, "c": 5.583, "beta": 89.77}, "sites": [["Mn", "1a", 0, 0, 0], ["Fe", "1e", 0.5, 0.5, 0], ["Se", "2m", 0.3407, 0, 0.241], ["Se", "2n", 0.1724, 0.5, 0.7519]], "relaxed_in": "r²SCAN+rVV10", "starting_structure": "a calculated one from the Alexandria database"}, "ground_state": {"method": "r²SCAN+rVV10", "program": "dft", "energy_above_hull_meV_per_atom": 58, "band_gap_eV": 0.0, "magnetic_order": "ferrimagnetic", "kind_of_order_is_decided_in_this_method": false}, "notes_on_the_results": {"notes": ["Neither spin has a gap at the Fermi level in HSE06.", "The remaining notes are on the crystal's structure and ground state.", "The crystal's relaxation moved far from the starting structure.", "The magnetic order is undecided, since the lowest states are too close to rank with confidence.", "In its magnetic order, a distortion shifts atoms by up to 0.02 Å, which is averaged out in the structure that is given."]}, "run_times": {"this_property": ["HSE06 single point with band energies, 2 runs (12 atoms, 4×4×4 k-mesh, bands at 7 k-points, spin-polarised): 2.6 to 7.2 min each on 16 vCPUs (AMD EPYC).", "PBEsol+U single point, 6 runs (12 atoms, 12 k-points, spin-polarised): 11 to 19 s each on 4 vCPUs (AMD EPYC), summing to 90 s.", "PBEsol+U search for the lowest filling of the orbitals (12 atoms, 12 k-points, spin-polarised, light settings): 5.5 min on 4 vCPUs (AMD EPYC).", "Together these used 3.1 vCPU-hours."]}}